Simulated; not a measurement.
{"molecule": "Nb(SiH3)Cl4", "what": "How tetrachloro(silyl)niobium ionises, takes up an electron and breaks into ions, in the gas", "formula": "H3Cl4NbSi", "ligands": {"SiH3": "silyl"}, "about": "Each species is calculated as one molecule in vacuum, in its lowest form found. Molecules are chosen to fill series, and some have never been made.", "series": ["The ions of NbCl4X, in the gas", "Ions by the loss of X from NbCl4X, in the gas", "Ions by the loss of Cl from NbCl4X, in the gas"], "method": {"program": "PySCF 2.15.1, with density fitting. Our own code converges most of its orbitals, by direct minimisation, moves the atoms, and does some of its sums in a faster order.", "structures": "Relaxed in ωB97X-D3(BJ) and def2-TZVP (def2-SVP on C and H past 12 atoms), with core potentials beyond Kr, and with diffuse s and p functions for an anion. Differences of its forces gave the harmonic vibrations. Hirshfeld's charges and spins rest on spherical, spin-restricted Hartree–Fock atoms in their ground configurations, with fractional fillings.", "search": "A neutral's shapes, conformers and spins were searched with the learned potential OrbMol-v2, and then with DFT. Each ion was relaxed in its likely spins, first in def2-SVP, from the neutral's structure, from forms that the potential proposed and, with up to 8 atoms, from stretched and bent ones. It's the lowest form that any start reached, even if its bonds changed. Other isomers weren't searched for, and may lie lower.", "energies": "Differences of single points on those structures, with all electrons and scalar relativity (X2C), in x2c-TZVPPall with diffuse s, p and d functions (on H, x2c-TZVPall with a diffuse s). Each electronic state is the lowest found in ωB97X-D3(BJ), and the other methods start from it. Open shells are unrestricted, and so is a singlet where that was found to lower it. The main method is ωB97M-V, whose VV10 term is added after convergence, and B2GP-PLYP is a double hybrid. Each species has the spin that is lowest in ωB97M-V, unless all three other functionals put another lower. PBE0, and r²SCAN more so, tend to spread a hole or an extra electron too widely, which makes such ions too stable. An anion counts only if it holds its electron, in ωB97M-V and at its own structure, since the energy of one that doesn't depends on the basis.", "CCSD(T)": "On BHandHLYP's determinant of the same state, in x2c-QZVPPall with diffuse s to f functions (on H, x2c-TZVPPall with diffuse s and p). The empty orbitals are cut to the natural ones with fillings over about 10⁻⁴, and MP2 adds the rest. The valence is correlated, with the outer core of groups 1 to 12 and the filled d shell of groups 13 and 14. It isn't extrapolated to a complete basis.", "shared_terms": "Every method's value includes the same spin–orbit shift, from two-component X2C with Boettger's screening, in a split-valence basis, with 30% exact and 70% non-collinear Slater exchange, whose spin part is scaled where a transition metal's spin would otherwise change. In tests that scaling itself lowered a state by up to 0.14 eV (2% of an ionisation energy), and which states had it isn't recorded. The shift can also miss much of a degenerate level's lowering, which matters most in small radicals of heavy metals. Adiabatic values and thresholds are for 0 K, with the same unscaled zero-point energies. Vertical ones have none. An affinity is positive where the anion lies below the neutral.", "neutrals_whose_search_was_refined_in_PBE0-D3(BJ)_in_dft": ["Nb(SiH3)Cl4", "NbCl4", "SiH3"]}, "checks_against_measurements": ["On 24 measured vertical ionisation energies of transition metals' compounds (d⁰ and d¹⁰ halides and oxides, metallocenes and two carbonyls), ωB97M-V is off by a mean of 0.22 eV (2.3%), which passes the limit of 5% that was set beforehand, as do its trends. It had no case like this one, so this counts as unchecked.", "On 23 measured adiabatic ionisation energies of transition metals' compounds (small oxides, carbonyls, Cp compounds and three monofluorides), ωB97M-V is off by a mean of 0.22 eV (2.9%), which passes the limit of 5% that was set beforehand, as do its trends. It had no case like this one, so this counts as unchecked.", "On 36 measured adiabatic electron affinities of transition metals' compounds (mostly oxides and carbonyls, with only two halides), ωB97M-V is off by a mean of 0.20 eV (9.8%), which passes the limit of 12% that was set beforehand, as do its trends. It had no case like this one, so this counts as unchecked.", "On 14 measured vertical detachment energies (two thirds of them of metal halides' closed-shell anions), ωB97M-V is off by a mean of 0.13 eV (2.7%), but that is too few to judge. It gave no value for 1 more. Its mean signed error is -2.0%, and its largest is 0.22 eV. Its differences between related molecules are 17% off, and 5 of the 5 that are clearly not zero have the right sign. The other methods' mean errors are PBE0-D3(BJ) 11.1% on 14, r²SCAN-D4 15.0% on 14, B2GP-PLYP-D3(BJ) 5.4% on 14, CCSD(T) 1.2% on 14.", "On 16 measured thresholds of dissociative ionisation (of halomethanes, three hydrides and three carbonyls), ωB97M-V is off by a mean of 0.25 eV (2.1%), which passes the limit of 3% that was set beforehand, as do its trends. It had no case like this one, so this counts as unchecked.", "Vertical affinities and the other thresholds have no check of their own."], "check_of_the_search": "120 of these molecules, of up to 25 atoms, were drawn at random and calculated again from other starts, with twice the search. Of 63 main-group ones, 59 kept their ionisation energies and adiabatic affinity within 0.05 eV (about 0.5% of an ionisation energy), and in 1 a value changed by over 0.2 eV or only one search found the ion. Of 57 with a transition metal, 54 kept their ionisation energies and adiabatic affinity within 0.05 eV (about 0.5% of an ionisation energy), and in none a value changed by over 0.2 eV or only one search found the ion.", "check_in_a_second_code": "Psi4 1.11 repeated ωB97M-V's single points for 56 small molecules drawn at random, from its own first guess and with no search for the electronic state. Of 99 adiabatic ionisation energies and affinities, 88 agree within 0.02 eV (about 0.2% of an ionisation energy, or 1% of an affinity), and 9 differ by over 0.1 eV. In 8 of those Psi4's total energies are the higher, as they would be if it stopped in a higher state. The median difference is 0.3 meV. ", "doubts": ["Some of these results are doubtful; see the notes after them."], "ionisation": {"vertical_ionisation_energy": {"eV": {"ωB97M-V": 9.5, "PBE0-D3(BJ)": 9.27, "r²SCAN-D4": 9.12, "B2GP-PLYP-D3(BJ)": 9.33, "CCSD(T)": 9.46}, "agreement": "They agree on its sign, and span 0.38 eV (4% of ωB97M-V's).", "of_which_eV": {"spin–orbit": 0.0}}, "adiabatic_ionisation_energy": {"the_ion_is": "rearranged", "eV": {"ωB97M-V": 7.38, "PBE0-D3(BJ)": 7.52, "r²SCAN-D4": 7.62, "B2GP-PLYP-D3(BJ)": 7.6, "CCSD(T)": 7.57}, "agreement": "They agree on its sign, and span 0.24 eV (3% of ωB97M-V's).", "of_which_eV": {"zero-point": 0.02, "spin–orbit": 0.0}}, "the_ion's_relaxation_from_the_neutral's_structure_in_ωB97M-V_eV": -2.14, "the_orbital_that_is_emptied_in_ωB97M-V": {"percent_on": {"Nb 4d": 31, "Si 3p": 27, "Cl 3p": 27, "H 1s": 6, "beyond the free atoms' filled and partly filled shells": 4}, "rms_radius_Å": 2.0, "without_that_electron_it_is_a": "doublet"}, "notes": ["Nb(SiH3)Cl4⁺ has 1 new Si–Cl contact at a bonding distance (2.21 Å).", "A spectrum is unlikely to show the adiabatic value, since that form is so unlike the neutral, and a barrier may lie between them.", "In the search's def2-SVP, the lowest form with the neutral's bonds is a doublet 1.2 eV higher, which may not be a minimum."]}, "attachment": {"vertical_electron_affinity": {"eV": {"ωB97M-V": 2.46, "PBE0-D3(BJ)": 2.34, "r²SCAN-D4": 2.15, "B2GP-PLYP-D3(BJ)": 2.22, "CCSD(T)": 2.33}, "agreement": "They agree on its sign, and span 0.31 eV (13% of ωB97M-V's).", "of_which_eV": {"spin–orbit": 0.01}}, "adiabatic_electron_affinity": {"eV": {"ωB97M-V": 2.95, "PBE0-D3(BJ)": 2.77, "r²SCAN-D4": 2.66, "B2GP-PLYP-D3(BJ)": 2.69, "CCSD(T)": 2.82}, "agreement": "They agree on its sign, and span 0.29 eV (10% of ωB97M-V's).", "of_which_eV": {"zero-point": 0.05, "spin–orbit": 0.0}}, "anion's_vertical_detachment_energy": {"eV": {"ωB97M-V": 3.37, "PBE0-D3(BJ)": 3.19, "r²SCAN-D4": 2.97, "B2GP-PLYP-D3(BJ)": 3.08, "CCSD(T)": 3.2}, "agreement": "They agree on its sign, and span 0.40 eV (12% of ωB97M-V's).", "of_which_eV": {"spin–orbit": 0.0}}, "the_ion's_relaxation_from_the_neutral's_structure_in_ωB97M-V_eV": -0.44, "the_extra_electron's_orbital_in_the_relaxed_anion_in_ωB97M-V": {"percent_on": {"Nb 4d": 73, "Cl 3p": 21, "beyond the free atoms' filled and partly filled shells": 5}, "rms_radius_Å": 1.6, "without_that_electron_it_is_a": "singlet"}}, "breaking": {"a_threshold_is": "The least energy that an electron has to bring, for two parts at rest in their lowest forms. An ion can appear later than that, since no barrier or rate of breaking is calculated, and attachment happens only at the molecule's resonances, which aren't calculated either. A negative threshold means that the step gives out energy. To break a bond into neutrals or an ion pair, an electron usually has to excite the molecule first, which can take several eV more than the energy given. Only the breaks that are listed were calculated, and another, such as one within a ligand or the loss of H2 or HX, may need less.", "breaks": [{"parts": [{"species": "NbCl4", "name": "niobium tetrachloride", "spins": {"NbCl4": "doublet", "NbCl4⁺": "singlet", "NbCl4⁻": "triplet"}, "in_ωB97M-V_eV": {"adiabatic ionisation energy": 7.92, "adiabatic electron affinity": 2.69}}, {"species": "SiH3", "name": "silyl radical", "spins": {"SiH3": "doublet", "SiH3⁺": "singlet", "SiH3⁻": "singlet"}, "in_ωB97M-V_eV": {"adiabatic ionisation energy": 7.97, "adiabatic electron affinity": 1.45}}], "thresholds": [{"bond dissociation energy at 0 K": "Nb(SiH3)Cl4 → NbCl4 + SiH3", "eV": {"ωB97M-V": 1.37, "PBE0-D3(BJ)": 1.38, "r²SCAN-D4": 1.37, "B2GP-PLYP-D3(BJ)": 1.56, "CCSD(T)": 1.46}, "agreement": "They agree on its sign, and span 0.19 eV (14% of ωB97M-V's).", "of_which_eV": {"zero-point": -0.12, "spin–orbit": 0.0}}, {"dissociative ionisation": "e⁻ + Nb(SiH3)Cl4 → NbCl4⁺ + SiH3 + 2 e⁻", "eV": {"ωB97M-V": 9.29, "PBE0-D3(BJ)": 9.16, "r²SCAN-D4": 8.96, "B2GP-PLYP-D3(BJ)": 9.18, "CCSD(T)": 9.2}, "agreement": "They agree on its sign, and span 0.33 eV (4% of ωB97M-V's).", "of_which_eV": {"zero-point": -0.09, "spin–orbit": 0.0}, "dissociation_energy_of_Nb(SiH3)Cl4⁺_into_these_in_ωB97M-V_eV": 1.91}, {"dissociative ionisation": "e⁻ + Nb(SiH3)Cl4 → NbCl4 + SiH3⁺ + 2 e⁻", "eV": {"ωB97M-V": 9.34, "PBE0-D3(BJ)": 9.61, "r²SCAN-D4": 9.71, "B2GP-PLYP-D3(BJ)": 9.57, "CCSD(T)": 9.55}, "agreement": "They agree on its sign, and span 0.37 eV (4% of ωB97M-V's).", "of_which_eV": {"zero-point": -0.1, "spin–orbit": 0.0}, "dissociation_energy_of_Nb(SiH3)Cl4⁺_into_these_in_ωB97M-V_eV": 1.96}, {"dissociative attachment": "e⁻ + Nb(SiH3)Cl4 → NbCl4⁻ + SiH3", "eV": {"ωB97M-V": -1.33, "PBE0-D3(BJ)": -1.16, "r²SCAN-D4": -1.05, "B2GP-PLYP-D3(BJ)": -0.94, "CCSD(T)": -1.12}, "agreement": "They agree on its sign, and span 0.39 eV (29% of ωB97M-V's).", "of_which_eV": {"zero-point": -0.15, "spin–orbit": 0.0}, "dissociation_energy_of_Nb(SiH3)Cl4⁻_into_these_in_ωB97M-V_eV": 1.62}, {"dissociative attachment": "e⁻ + Nb(SiH3)Cl4 → NbCl4 + SiH3⁻", "eV": {"ωB97M-V": -0.08, "PBE0-D3(BJ)": 0.07, "r²SCAN-D4": 0.1, "B2GP-PLYP-D3(BJ)": 0.31, "CCSD(T)": 0.08}, "agreement": "They disagree on its sign, and span 0.39 eV (488% of ωB97M-V's).", "of_which_eV": {"zero-point": -0.17, "spin–orbit": 0.0}, "dissociation_energy_of_Nb(SiH3)Cl4⁻_into_these_in_ωB97M-V_eV": 2.87}, {"ion pair": "e⁻ + Nb(SiH3)Cl4 → NbCl4⁻ + SiH3⁺ + e⁻", "eV": {"ωB97M-V": 6.65, "PBE0-D3(BJ)": 7.06, "r²SCAN-D4": 7.29, "B2GP-PLYP-D3(BJ)": 7.07, "CCSD(T)": 6.97}, "agreement": "They agree on its sign, and span 0.64 eV (10% of ωB97M-V's).", "of_which_eV": {"zero-point": -0.12, "spin–orbit": 0.0}}]}, {"parts": [{"species": "Nb(SiH3)Cl3", "name": "trichloro(silyl)niobium", "spins": {"Nb(SiH3)Cl3": "doublet", "Nb(SiH3)Cl3⁺": "singlet", "Nb(SiH3)Cl3⁻": "triplet"}, "in_ωB97M-V_eV": {"adiabatic ionisation energy": 7.72, "adiabatic electron affinity": 2.68}}, {"species": "Cl", "name": "chlorine atom", "spins": {"Cl": "doublet", "Cl⁺": "triplet", "Cl⁻": "singlet"}, "in_ωB97M-V_eV": {"adiabatic ionisation energy": 12.99, "adiabatic electron affinity": 3.59}}], "thresholds": [{"bond dissociation energy at 0 K": "Nb(SiH3)Cl4 → Nb(SiH3)Cl3 + Cl", "eV": {"ωB97M-V": 3.25, "PBE0-D3(BJ)": 3.34, "r²SCAN-D4": 3.49, "B2GP-PLYP-D3(BJ)": 3.44, "CCSD(T)": 3.34}, "agreement": "They agree on its sign, and span 0.24 eV (7% of ωB97M-V's).", "of_which_eV": {"zero-point": -0.08, "spin–orbit": -0.04}}, {"dissociative ionisation": "e⁻ + Nb(SiH3)Cl4 → Nb(SiH3)Cl3⁺ + Cl + 2 e⁻", "eV": {"ωB97M-V": 10.97, "PBE0-D3(BJ)": 10.99, "r²SCAN-D4": 11.02, "B2GP-PLYP-D3(BJ)": 10.96, "CCSD(T)": 10.94}, "agreement": "They agree on its sign, and span 0.08 eV (1% of ωB97M-V's).", "of_which_eV": {"zero-point": -0.05, "spin–orbit": -0.04}, "dissociation_energy_of_Nb(SiH3)Cl4⁺_into_these_in_ωB97M-V_eV": 3.58}, {"dissociative ionisation": "e⁻ + Nb(SiH3)Cl4 → Nb(SiH3)Cl3 + Cl⁺ + 2 e⁻", "eV": {"ωB97M-V": 16.23, "PBE0-D3(BJ)": 16.32, "r²SCAN-D4": 16.52, "B2GP-PLYP-D3(BJ)": 16.33, "CCSD(T)": 16.24}, "agreement": "They agree on its sign, and span 0.29 eV (2% of ωB97M-V's).", "of_which_eV": {"zero-point": -0.08, "spin–orbit": -0.02}, "dissociation_energy_of_Nb(SiH3)Cl4⁺_into_these_in_ωB97M-V_eV": 8.85}, {"dissociative attachment": "e⁻ + Nb(SiH3)Cl4 → Nb(SiH3)Cl3⁻ + Cl", "eV": {"ωB97M-V": 0.57, "PBE0-D3(BJ)": 0.76, "r²SCAN-D4": 0.97, "B2GP-PLYP-D3(BJ)": 0.96, "CCSD(T)": 0.76}, "agreement": "They agree on its sign, and span 0.40 eV (70% of ωB97M-V's).", "of_which_eV": {"zero-point": -0.11, "spin–orbit": -0.04}, "dissociation_energy_of_Nb(SiH3)Cl4⁻_into_these_in_ωB97M-V_eV": 3.52}, {"dissociative attachment": "e⁻ + Nb(SiH3)Cl4 → Nb(SiH3)Cl3 + Cl⁻", "eV": {"ωB97M-V": -0.34, "PBE0-D3(BJ)": -0.18, "r²SCAN-D4": -0.08, "B2GP-PLYP-D3(BJ)": -0.07, "CCSD(T)": -0.18}, "agreement": "They agree on its sign, and span 0.27 eV (79% of ωB97M-V's).", "of_which_eV": {"zero-point": -0.08, "spin–orbit": 0.0}, "dissociation_energy_of_Nb(SiH3)Cl4⁻_into_these_in_ωB97M-V_eV": 2.61}, {"ion pair": "e⁻ + Nb(SiH3)Cl4 → Nb(SiH3)Cl3⁺ + Cl⁻ + e⁻", "eV": {"ωB97M-V": 7.38, "PBE0-D3(BJ)": 7.47, "r²SCAN-D4": 7.45, "B2GP-PLYP-D3(BJ)": 7.45, "CCSD(T)": 7.42}, "agreement": "They agree on its sign, and span 0.09 eV (1% of ωB97M-V's).", "of_which_eV": {"zero-point": -0.05, "spin–orbit": 0.0}}]}], "notes": ["In ωB97M-V the lowest dissociative ionisation here is e⁻ + Nb(SiH3)Cl4 → NbCl4⁺ + SiH3 + 2 e⁻, at 9.29 eV. It's the lowest in the other methods too.", "In ωB97M-V the lowest dissociative attachment here is e⁻ + Nb(SiH3)Cl4 → NbCl4⁻ + SiH3, at -1.33 eV. It's the lowest in the other methods too."]}, "structures": [{"species": "Nb(SiH3)Cl4", "spin": "singlet", "in_ωB97X-D3(BJ)": {"parts": [{"part": "Nb", "count": 1, "Hirshfeld_charge_e": 0.63}, {"part": "SiH3", "count": 1, "distances_Å": {"Nb–Si": 2.593}, "Hirshfeld_charge_e": -0.05}, {"part": "Cl", "count": 1, "distances_Å": {"Nb–Cl": 2.264}, "Hirshfeld_charge_e": -0.15}, {"part": "Cl", "count": 1, "distances_Å": {"Nb–Cl": 2.249}, "Hirshfeld_charge_e": -0.13}, {"part": "Cl", "count": 2, "distances_Å": {"Nb–Cl": 2.294}, "Hirshfeld_charge_e": -0.14}], "angles_degrees": {"Cl–Nb–Cl": [95, 98, 125, 153], "Cl–Nb–Si": [77, 117]}, "zero_point_energy_eV": 0.843, "atoms_Å": "Nb 0.000 0.000 0.000; Si -1.181 -0.340 -2.283; H -2.528 0.168 -1.912; H -1.271 -1.753 -2.711; H -0.619 0.473 -3.384; Cl -1.229 0.889 1.681; Cl 2.159 -0.614 0.145; Cl -0.923 -2.091 0.189; Cl 0.329 2.005 -1.063"}}, {"species": "Nb(SiH3)Cl4⁺", "spin": "doublet", "⟨S²⟩_in_ωB97M-V": 0.75, "starts_relaxed": {"by the learned potential": 19, "by DFT": 4}, "in_ωB97X-D3(BJ)": {"parts": [{"part": "Nb", "count": 1, "Hirshfeld_charge_e": 0.75, "Hirshfeld_spin": 0.8}, {"part": "SiH3", "count": 1, "distances_Å": {"Nb–Si": 3.829}, "Hirshfeld_charge_e": 0.37, "Hirshfeld_spin": 0.02}, {"part": "Cl", "count": 2, "distances_Å": {"Nb–Cl": 2.213}, "Hirshfeld_charge_e": -0.04, "Hirshfeld_spin": 0.02}, {"part": "Cl", "count": 1, "distances_Å": {"Nb–Cl": 2.422}, "Hirshfeld_charge_e": 0.05, "Hirshfeld_spin": 0.04}, {"part": "Cl", "count": 1, "distances_Å": {"Nb–Cl": 2.254}, "Hirshfeld_charge_e": -0.09, "Hirshfeld_spin": 0.11}], "angles_degrees": {"Cl–Nb–Cl": [95, 108, 110, 122], "Cl–Nb–Si": [32, 62, 117, 118]}, "zero_point_energy_eV": 0.868, "atoms_Å": "Nb 0.000 0.000 0.000; Si 0.318 -3.214 2.057; H -0.911 -3.611 1.364; H 1.338 -4.262 2.190; H 0.162 -2.330 3.216; Cl -0.648 -0.211 -2.106; Cl 1.030 1.809 0.751; Cl 1.341 -1.932 0.578; Cl -1.699 -0.541 1.379"}}, {"species": "Nb(SiH3)Cl4⁻", "spin": "doublet", "⟨S²⟩_in_ωB97M-V": 0.75, "starts_relaxed": {"by the learned potential": 19, "by DFT": 3}, "in_ωB97X-D3(BJ)": {"parts": [{"part": "Nb", "count": 1, "Hirshfeld_charge_e": 0.47, "Hirshfeld_spin": 0.81}, {"part": "SiH3", "count": 1, "distances_Å": {"Nb–Si": 2.577}, "Hirshfeld_charge_e": -0.26, "Hirshfeld_spin": 0.02}, {"part": "Cl", "count": 2, "distances_Å": {"Nb–Cl": 2.321}, "Hirshfeld_charge_e": -0.27, "Hirshfeld_spin": 0.01}, {"part": "Cl", "count": 2, "distances_Å": {"Nb–Cl": 2.403}, "Hirshfeld_charge_e": -0.34, "Hirshfeld_spin": 0.08}], "angles_degrees": {"Cl–Nb–Cl": [91, 137, 174], "Cl–Nb–Si": [84, 90, 111, 112]}, "zero_point_energy_eV": 0.791, "atoms_Å": "Nb 0.000 0.000 0.000; Si 1.609 -1.899 -0.665; H 1.254 -2.385 -2.035; H 3.069 -1.583 -0.716; H 1.484 -3.085 0.235; Cl -0.194 0.172 2.306; Cl -1.664 -1.732 -0.067; Cl -0.935 1.026 -1.862; Cl 1.833 1.546 -0.009"}}], "notes_on_the_results": {"doubts": ["CCSD(T) is unsure, since its triples move it by 0.64 eV for e⁻ + Nb(SiH3)Cl4 → NbCl4⁻ + SiH3⁺ + e⁻."]}, "run_times": ["ωB97X-D3(BJ) relaxations of a neutral species, with its vibrations, and its single points in four functionals and with spin–orbit coupling, and its ions at that structure, its Hartree–Fock orbitals and its dipole in small fields, in PySCF, 3 runs (5 to 9 atoms): 630 to 1,374 s each on 8 vCPUs (AMD EPYC, Intel Xeon).", "CCSD(T) in a quadruple-zeta basis, in PySCF, 6 runs (9 atoms): 586 to 8,246 s each on 32 vCPUs (AMD EPYC, Intel Xeon).", "search over the ions' shapes, conformers and spins, with the learned potential OrbMol-v2, 4 runs (4 to 9 atoms): 14 to 39 s each on 4 vCPUs (AMD EPYC).", "ωB97X-D3(BJ) relaxations of a cation, with its vibrations, and its single points in four functionals and with spin–orbit coupling, in PySCF, 3 runs (5 to 9 atoms): 437 to 1,439 s each on 8 vCPUs (AMD EPYC).", "ωB97X-D3(BJ) relaxations of an anion, with its vibrations, and its single points in four functionals and with spin–orbit coupling, in PySCF, 3 runs (5 to 9 atoms): 1,121 to 1,767 s each on 8 vCPUs (AMD EPYC, Intel Xeon).", "CCSD(T) in a quadruple-zeta basis, in PySCF, 12 runs (5 to 8 atoms): 268 to 3,974 s each on 16 vCPUs (AMD EPYC, Intel Xeon).", "ωB97X-D3(BJ) relaxations of a neutral species, with its vibrations, and its single points in four functionals and with spin–orbit coupling, and its ions at that structure, its Hartree–Fock orbitals and its dipole in small fields, in PySCF, 2 runs (1 to 4 atoms): 20 to 38 s each on 4 vCPUs (AMD EPYC, Intel Xeon).", "CCSD(T) in a quadruple-zeta basis, in PySCF, 6 runs (1 to 4 atoms): 6 to 25 s each on 4 vCPUs (AMD EPYC).", "ωB97X-D3(BJ) relaxations of a cation, with its vibrations, and its single points in four functionals and with spin–orbit coupling, in PySCF, 2 runs (1 to 4 atoms): 14 to 35 s each on 4 vCPUs (AMD EPYC).", "ωB97X-D3(BJ) relaxations of an anion, with its vibrations, and its single points in four functionals and with spin–orbit coupling, in PySCF, 2 runs (1 to 4 atoms): 13 to 55 s each on 4 vCPUs (AMD EPYC).", "search over shapes, conformers and spins, with the learned potential OrbMol-v2 (8 atoms): 16 s on 4 vCPUs (AMD EPYC)."]}